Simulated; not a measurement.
{"formula": "BaAsS3", "space_group": "P2_1/c", "property": "band gap under pressure", "method": {"name": "r²SCAN+rVV10, from cells of slightly less and more volume with the shape and atoms relaxed, at 0 K", "program": "dft", "known_error": "In our tests of r²SCAN on nine mostly stiff crystals without moments, the gap's dE/d ln V was on average 1.0 eV from the measured one and its dE/dP 7 meV per GPa, though a soft crystal's error per GPa can be many times that."}, "notes": ["The remaining notes are on the crystal's structure and ground state.", "The gap in r²SCAN+rVV10 is typically 20 to 30% too narrow, by our tests."], "caution": "Some of these results are doubtful; see the notes after them.", "structure": {"cell": {"a": 6.866, "b": 7.967, "c": 11.944, "beta": 123.69}, "sites": [["Ba", "4e", 0.2004, 0.1068, 0.247], ["As", "4e", 0.1303, 0.6149, 0.0685], ["S", "4e", 0.1118, 0.1971, 0.95], ["S", "4e", 0.2972, 0.6976, 0.9698], ["S", "4e", 0.3517, 0.5114, 0.2665]], "relaxed_in": "r²SCAN+rVV10", "starting_structure": "a calculated one from the Alexandria database"}, "values": {"gap_slope_with_pressure_meV_per_GPa": 15.3, "gap_slope_with_log_volume_eV": -0.43, "least_direct_gap_slope_with_log_volume_eV": null, "hydrostatic_bulk_modulus_GPa": 28.0}, "ground_state": {"method": "r²SCAN+rVV10", "program": "dft", "energy_above_hull_meV_per_atom": 5, "band_gap_eV": 2.55, "magnetic_order": "none"}, "notes_on_the_results": {"notes": ["With 2% less and more volume (steps of 0.02 in ln V), and the shape and atoms relaxed, the pressure changes by +0.59 and −0.53 GPa, which is a bulk modulus of 28.0 GPa. Each 1% of volume changes a by 0.37%, b by 0.48% and c by 0.18%, and the angles too.", "The r²SCAN+rVV10 gap changes by +9 meV when squeezed and by −8 meV when stretched, so dE/d ln V is −0.43 eV and dE/dP is 15.3 meV per GPa.", "The least direct gap changes by −4 meV when squeezed and by −8 meV when stretched. Those make no single slope. The squeezed side alone gives a dE/d ln V of 0.18 eV and the stretched side −0.41, and neither counts as a result.", "A slope of under 1 eV in the volume is within the method's error, so even its sign is unsure."]}, "run_times": {"this_property": ["r²SCAN+rVV10 relaxation in a fixed cell, 9 runs (20 atoms, 72 k-points): from 14 s (1 step) to 40 s (5 steps) on 16 vCPUs (AMD EPYC), summing to 3.8 min.", "r²SCAN+rVV10 single point with band energies, 3 runs (20 atoms, 24 k-points, bands at 41 k-points): 15 to 16 s each on 16 vCPUs (AMD EPYC), summing to 46 s.", "Together these used 73 vCPU-minutes."]}}